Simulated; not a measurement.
{"formula": "VCoAl", "space_group": "Cmcm", "property": "a calculation that gave no result", "of": {"calculation": "the spins' linear response", "settings": {"transition": "Néel", "functional": "r2SCAN"}}, "method": {"name": "the spins' linear response, for the crystal as relaxed in r²SCAN", "program": "dft"}, "notes": ["The remaining notes are on the crystal's structure and ground state.", "r²SCAN puts the magnetic metals Cr, Fe and Co too low in energy beside many of their compounds, so one that has been made can seem unstable, most of all where that element is among its competing phases.", "r²SCAN can give a metal moments that are too large, or that the real one lacks, and can choose the wrong order."], "structure": {"cell": {"a": 2.911, "b": 12.526, "c": 3.974}, "sites": [["V", "4c", 0, 0.2428, 0.25], ["Co", "4c", 0, 0.583, 0.25], ["Al", "4c", 0, 0.9207, 0.25]], "relaxed_in": "r²SCAN", "starting_structure": "a calculated one from the Alexandria database"}, "ground_state": {"method": "r²SCAN", "program": "dft", "energy_above_hull_meV_per_atom": 48, "magnetic_order": "antiferromagnetic"}, "notes_on_the_results": {"notes": ["The calculation in r²SCAN gave no ordering temperature. The response couldn't be completed, as happens where a moment dies on the finer mesh or the state is unstable, so there are no values."]}, "run_times": {"this_calculation": ["r²SCAN single point (6 atoms, 216 k-points, spin-polarised, light settings): 10 s on 4 vCPUs (AMD EPYC).", "r²SCAN single point with exchange couplings, stopped by an error (6 atoms, 1,625 k-points, spin-polarised): 12 min on 16 vCPUs (AMD EPYC).", "Together these used 3.1 vCPU-hours."]}}